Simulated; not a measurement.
{"formula": "RbPd2Te3", "space_group": "R-3m", "property": "orbital make-up of the electronic states", "method": {"name": "r²SCAN+rVV10, with Löwdin's projections of the states", "program": "our DFT code", "known_error": "In our tests on 61 crystals, our DFT code and VASP agreed within 0.05 eV on a centre and 1 point on a share nine times in ten, but another choice of orbitals often changes a share by 10 to 60% of itself, and typically moves a centre by 0.1 eV, or by 0.3 for an early metal's d and 0.7 for a metal's p."}, "notes": ["Our DFT code projects the states on free atoms' orbitals, made orthogonal by Löwdin's method, and our own script averages over energy, so counts and shares are approximate.", "A shell's centre is the mean energy of the middle 80% of its filled states, over all its element's atoms, and its marks are the means around their 10% and 90% points. Its count includes its share of the bonds, so a formally empty shell has one too.", "Energies are from the valence-band top, and states are counted down to −12 eV, or −17 for Rb 4p, Te 5s and Te 5p. A shell may have gaps between its marks, so its centre is a mean and needn't be a level. Weight in a distant band can pull a mark far out, and the centre too.", "The shares of the highest filled and the lowest empty state are means over any states that are degenerate with them. Those within 0.3 eV can differ, since a flatter band nearby can outweigh that state.", "The rest of the states lies in shells that aren't named, such as most elements' outer s, or in no orbital, as between the atoms. Most metals' empty p shells aren't projected on, so their neighbours' counts and shares take in part of that weight.", "These states are calculated without spin–orbit coupling, which would split Rb 4p and Te 5p, and could mix or swap the make-up of the band edges.", "The remaining notes are on the crystal's structure and ground state.", "The ground state's two gaps alone don't show whether spin–orbit coupling has inverted the bands.", "Without spin–orbit coupling, a narrow gap in r²SCAN+rVV10 of a compound of Sb, Te, Hg or Tl can be too wide as well as too narrow.", "With spin–orbit coupling a gap in r²SCAN+rVV10 is usually too narrow, unless the bands are inverted, so it needn't be nearer the real one than the gap without."], "values": {"filled_shells": {"Rb 4p": {"electrons_per_atom": 6.0, "centre_eV": -11.56, "lower_mark_eV": -11.7, "upper_mark_eV": -11.3}, "Pd 4d": {"electrons_per_atom": 9.3, "centre_eV": -2.99, "lower_mark_eV": -4.7, "upper_mark_eV": -1.5}, "Te 5s": {"electrons_per_atom": 1.8, "centre_eV": -11.19, "lower_mark_eV": -12.1, "upper_mark_eV": -7.8}, "Te 5p": {"electrons_per_atom": 4.4, "centre_eV": -2.66, "lower_mark_eV": -4.8, "upper_mark_eV": -0.5}}, "shares_within_0.3_eV_of_the_valence_band_top_percent": {"Te 5p": 86, "Pd 4d": 10, "the rest": 4}, "shares_within_0.3_eV_of_the_conduction_band_bottom_percent": {"Te 5p": 64, "Pd 4d": 26, "Te 5s": 5, "the rest": 5}, "shares_of_the_highest_filled_state_percent": {"Te 5p": 87, "Pd 4d": 9, "the rest": 4}, "shares_of_the_lowest_empty_state_percent": {"Te 5p": 61, "Pd 4d": 29, "Te 5s": 6, "the rest": 4}}, "structure": {"cell": {"a": 7.913, "c": 20.234}, "sites": [["Rb", "6c", 0, 0, 0.2082], ["Pd", "3a", 0, 0, 0], ["Pd", "9e", 0.5, 0, 0], ["Te", "18h", 0.1622, 0.8378, 0.6005]], "relaxed_in": "r²SCAN+rVV10", "starting_structure": "a calculated one from the Alexandria database"}, "ground_state": {"method": "r²SCAN+rVV10", "program": "our DFT code", "energy_above_hull_meV_per_atom": 9, "magnetic_order": "none"}, "notes_on_the_results": {"notes": ["The highest energy at which Rb 4p holds most of the states is −11.38 eV, with no empty range between that and the next filled states."]}, "run_times": {"this_property": ["Our DFT code, r²SCAN+rVV10 single point with density of states (12 atoms, 5×5×5 k-mesh, 9×9×9 k-mesh for the density of states): 33 s on 16 vCPUs (Intel Xeon)."]}}